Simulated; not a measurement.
{"formula": "VH2P3O10", "space_group": "P2_1/c", "property": "Bader charges", "method": {"name": "r²SCAN+U (U = 1 eV on V), with Bader's analysis of the density", "program": "our DFT code", "known_error": "In our tests on over 100 crystals, our DFT code's and VASP's mean charges of an element differed by 0.01 e in the median, and by about 0.3 e at most, in perchlorates, where our DFT code's match a calculation with all the electrons."}, "notes": ["Sites are numbered by element in the order of the structure's list, and are given only where an element's atoms differ by 0.05 e or more.", "A Bader charge is not an oxidation state: in a salt it's usually smaller, and in an alloy it also counts how the atoms share the space.", "Our own script averages the atoms' charges, and gives any maximum of the density on a bond between two like atoms of a non-metal or metalloid to those atoms.", "The remaining notes are on the crystal's structure and ground state.", "In our tests on oxides, the gap in r²SCAN with a U missed measured ones by 0.5 eV on average, and was about as often too wide as too narrow.", "r²SCAN+U can choose the wrong magnetic order, or give one to a crystal that really has none."], "caution": "The crystal's structure or ground state is in some doubt; see the notes after the results.", "structure": {"cell": {"a": 7.393, "b": 8.873, "c": 12.409, "beta": 113.28}, "sites": [["V", "4e", 0.25, 0.0716, 0.2086], ["H", "4e", 0.2452, 0.6812, 0.8874], ["H", "4e", 0.2191, 0.1432, 0.4424], ["P", "4e", 0.1455, 0.1083, 0.7934], ["P", "4e", 0.2112, 0.6191, 0.4782], ["P", "4e", 0.3509, 0.1094, 0.6329], ["O", "4e", 0.0086, 0.1396, 0.076], ["O", "4e", 0.0713, 0.5761, 0.7506], ["O", "4e", 0.2021, 0.2283, 0.3169], ["O", "4e", 0.2005, 0.0857, 0.5054], ["O", "4e", 0.2278, 0.0411, 0.7039], ["O", "4e", 0.2626, 0.0202, 0.9105], ["O", "4e", 0.3038, 0.5827, 0.6056], ["O", "4e", 0.3201, 0.7422, 0.9564], ["O", "4e", 0.3974, 0.2272, 0.1652], ["O", "4e", 0.4717, 0.5109, 0.8417]], "relaxed_in": "r²SCAN+U (U = 1 eV on V)", "starting_structure": "a measured one from the Crystallography Open Database"}, "values": {"mean_charges_e": {"V": 2.08, "H": 0.67, "P": 3.89, "O": -1.51}, "charges_of_unlike_sites_e": {"O1": -1.52, "O2": -1.52, "O3": -1.51, "O4": -1.45, "O5": -1.6, "O6": -1.6, "O7": -1.51, "O8": -1.43, "O9": -1.48, "O10": -1.48}, "mean_basin_volumes_Å3": {"V": 7.9, "H": 1.6, "P": 2.8, "O": 16.3}}, "ground_state": {"method": "r²SCAN+U", "program": "our DFT code", "energy_above_hull_meV_per_atom": 0, "magnetic_order": "ferromagnetic", "kind_of_order_is_decided_in_this_method": false}, "notes_on_the_results": {"notes": ["The basins leave out 3% of the cell, where the density is under 0.001 electrons per bohr³.", "The remaining notes are on the crystal's structure and ground state.", "The magnetic order is undecided, since the lowest states are too close to rank with confidence.", "The gap depends on the order: in r²SCAN+U and on the same k-points, another state, with opposed spins and no net moment, has a gap that is 0.05 eV wider."]}, "run_times": {"this_property": ["Our DFT code, r²SCAN+U single point with Bader charges (64 atoms, 60 k-points, spin-polarised): 2.3 min on 16 vCPUs (AMD EPYC)."]}}